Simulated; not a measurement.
{"formula": "TiCu2Au3", "space_group": "P4/mmm", "property": "electric field gradients and quadrupole couplings", "method": {"name": "r²SCAN", "program": "dft", "known_error": "In our tests on 74 crystals, none a known magnet or with a U, 83 quadrupole couplings lay typically 10% from the measured ones, but small ones can be far off, and in four salts with nearly degenerate d orbitals Fe's Mössbauer splittings were mostly 1.6 to 3 times too large."}, "notes": ["Spin–orbit coupling is left out, which can move the gradients at and beside Au. In our tests it moved some heavy elements' by next to nothing, and Bi's in Bi₂Se₃ by over half.", "The gradients are those of the magnetic state, whose order, uneven filling of the orbitals or slight distortion can give a site a gradient or an asymmetry that the structure's symmetry forbids. An NQR line leaves out the hyperfine field of that order, which would split it.", "The remaining notes are on the crystal's structure and ground state.", "r²SCAN can give a metal moments that are too large, or that the real one lacks, and can choose the wrong order."], "caution": "Some of these results are doubtful; see the notes after them.", "values": {"sites": null}, "structure": {"cell": {"a": 3.055, "c": 9.851}, "sites": [["Ti", "1a", 0, 0, 0], ["Cu", "2g", 0, 0, 0.344], ["Au", "1d", 0.5, 0.5, 0.5], ["Au", "2h", 0.5, 0.5, 0.1826]], "relaxed_in": "r²SCAN", "starting_structure": "a calculated one from the Alexandria database"}, "ground_state": {"method": "r²SCAN", "program": "dft", "energy_above_hull_meV_per_atom": 64, "magnetic_order": "ferromagnetic", "kind_of_order_is_decided_in_this_method": false}, "notes_on_the_results": {"notes": ["The gradients are for atoms at rest. Vzz is the tensor's principal value of largest size, in 10²¹ V/m², and η its asymmetry. C_Q is the size of eQVzz/h, for ¹⁹⁷Au, which has spin 3/2 and Q = +547 mb (Stone, IAEA, INDC(NDS)-0833, 2021). A site's number counts its element's sites in the structure's order. None is given as a value, since a gradient at Au didn't settle.", "The gradient at Au1 didn't settle, since its Vzz of about −0.03 changes by 0.14 on a coarser mesh of k-points.", "At Au2, Vzz = −5.76 along c and η = 0, so ¹⁹⁷Au has C_Q = 76.2 MHz and its NQR line at 38.1 MHz.", "By Löwdin's projections, Au2's d orbitals hold 9.66 electrons, and dxy + dx²−y² − (dxz + dyz)/2 − dz² is +0.01, with z along the axis of Vzz. These counts move charge from anions to cations, so they compare only between sites with like neighbours, and to about 0.03 electron. A positive imbalance makes Vzz more positive, but uneven p orbitals, which aren't counted, often outweigh it.", "Vzz at other sites: Ti +2.25, Cu +0.53.", "At another element's site that isn't called unsure, a coarser mesh of k-points may change the gradient by up to a quarter, or by 0.04 × 10²¹ V/m² where it is small.", "The remaining notes are on the crystal's structure and ground state.", "The magnetic order is undecided, since the lowest states are too close to rank with confidence."]}, "run_times": {"this_property": ["r²SCAN single point with electric field gradients, 2 runs (6 atoms, spin-polarised, 800 eV cutoff): 35 s (2,048 k-points) and 59 s (4,332 k-points) on 16 vCPUs (AMD EPYC).", "r²SCAN single point (6 atoms, 1,024 k-points, spin-polarised): 59 s on 4 vCPUs (AMD EPYC).", "Together these used 29 vCPU-minutes."]}}